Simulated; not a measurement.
{"formula": "La2PdPtSn4", "space_group": "Amm2", "property": "Bader charges", "method": {"name": "r²SCAN, with Bader's analysis of the density", "program": "our DFT code", "known_error": "In our tests on over 100 crystals, our DFT code's and VASP's mean charges of an element differed by 0.01 e in the median, and by about 0.3 e at most, in perchlorates, where our DFT code's match a calculation with all the electrons."}, "notes": ["Sites are numbered by element in the order of the structure's list, and are given only where an element's atoms differ by 0.05 e or more.", "A Bader charge is not an oxidation state: in a salt it's usually smaller, and in an alloy it also counts how the atoms share the space.", "Our own script averages the atoms' charges, and gives any maximum of the density on a bond between two like atoms of a non-metal or metalloid to those atoms.", "Electrons between the atoms, as in an electride, count as an atom's unless the density has a maximum there.", "The values leave out spin–orbit coupling."], "values": {"mean_charges_e": {"La": 1.55, "Pd": -1.04, "Pt": -1.48, "Sn": -0.14}, "charges_of_unlike_sites_e": {"Sn1": 0.3, "Sn2": -0.64, "Sn3": -0.53, "Sn4": 0.3}, "mean_basin_volumes_Å3": {"La": 24.5, "Pd": 22.7, "Pt": 26.4, "Sn": 26.2}}, "structure": {"cell": {"a": 4.66, "b": 4.559, "c": 19.114}, "sites": [["La", "2a", 0, 0, 0], ["La", "2b", 0.5, 0, 0.2173], ["Pd", "2a", 0, 0, 0.7865], ["Pt", "2b", 0.5, 0, 0.4315], ["Sn", "2a", 0, 0, 0.3596], ["Sn", "2a", 0, 0, 0.6506], ["Sn", "2b", 0.5, 0, 0.5675], ["Sn", "2b", 0.5, 0, 0.8569]], "relaxed_in": "r²SCAN", "starting_structure": "a calculated one from the Open Quantum Materials Database"}, "ground_state": {"method": "r²SCAN", "program": "our DFT code", "energy_above_hull_meV_per_atom": 8, "magnetic_order": "none"}, "run_times": {"this_property": ["Our DFT code, r²SCAN single point with Bader charges (8 atoms, 540 k-points): 47 s on 4 vCPUs (AMD EPYC)."]}}